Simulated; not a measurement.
{"formula": "Si", "space_group": "P6_3/mmc", "property": "point defect", "of": {"defect": "Ge on Si's site"}, "method": {"name": "HSE06 supercell at one k-point, with the atoms held where r²SCAN left them after a search in PBEsol, and corrected for its size", "program": "VASP 6.6.1, with our DFT code for the band gap and the permittivities, and pydefect 0.10.1 for the correction", "known_error": "This sort of defect wasn't checked systematically, but donors' levels deeper than 0.1 eV were 0.3 eV from measured ones on average, and anion vacancies' 0.5 eV."}, "notes": ["Charges from +2 to −2 were calculated, in a supercell of 48 atoms whose images lie 9.9 Å apart. There, at one mean-value k-point, away from Γ, VASP relaxed 13 defect structures with PBEsol, and then, with r²SCAN, the best at each charge that the defect held. A relaxation stops, often at its first step in the second functional, once it is predicted to gain under 4 meV more in the first or 8 meV in the second, and that gain is counted. One that runs out of steps may have up to 50 meV left. The size correction (after Kumagai and Oba) uses a static permittivity of 11.4 to 12.3 by axis.", "VASP then ran HSE06 on one of the defect's structures and on the perfect cell, with the atoms held. Those are the states that were stable in r²SCAN or might become so, and the hybrid hasn't tested any other charge. The valence-band top is the perfect cell's highest level, moved by r²SCAN's step from its k-point to the true top, and the gap of 1.0 eV is HSE06's by our DFT code.", "Only the nearest neighbours are listed, so longer bonds may be left out."], "caution": "The crystal's structure or ground state is in some doubt; see the notes after the results.", "structure": {"cell": {"a": 3.833, "c": 6.341}, "sites": [["Si", "4f", "1/3", "2/3", 0.0631]], "relaxed_in": "r²SCAN", "starting_structure": "a calculated one from the Materials Project"}, "values": {"host_band_gap_eV": 0.97, "stable_charges": [0], "transition_levels": []}, "ground_state": {"method": "r²SCAN", "program": "our DFT code", "energy_above_hull_meV_per_atom": 13, "magnetic_order": "none"}, "notes_on_the_results": {"notes": ["The defect is neutral at every Fermi level, with no level found in the gap. No positive state was found to be stable in the gap. No negative state was found to be stable in the gap.", "Counting from the valence-band top, the study from r²SCAN's energies, in the same gap, has no level in the gap.", "At a charge of 0, it has 4 Si at 2.40 Å, where Si had 4 Si at 2.36 Å.", "The remaining notes are on the crystal's structure and ground state.", "Another structure of this formula, a measured one (COD 4104917) in space group Fd-3m, lies 13 meV per atom below the crystal.", "At its size, the gap in r²SCAN is typically 20 to 40% too narrow, by our tests, and can be under half the real one."]}, "run_times": {"this_property": ["Our DFT code, r²SCAN single point (4 atoms, 144 k-points): 10 s on 4 vCPUs (Intel Xeon).", "Our DFT code, HSE06 single point with band energies (4 atoms, 245 k-points, bands at 2 k-points): 12 s on 16 vCPUs (AMD EPYC).", "Our DFT code, r²SCAN single point with band energies (4 atoms, 320 k-points, bands at 4 k-points): 13 s on 4 vCPUs (Intel Xeon).", "Our DFT code, r²SCAN DFPT Γ-point phonons, permittivity and Born charges with their ground state (4 atoms, 320 k-points, 1,568-point k-mesh for the density and further k-points of its own for the field's response): 2.9 min on 4 vCPUs (Intel Xeon).", "pydefect, finite-size charge corrections, 12 runs: 1 to 2 s each on 4 vCPUs (AMD EPYC), summing to 15 s.", "Its runs, timed or not, include those on the perfect crystal, and the semilocal search for the defect's structures."]}}